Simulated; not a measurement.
{"formula": "C8H14N2O9", "space_group": "P2_1", "property": "spin–orbit splittings at the band edges", "method": {"name": "r²SCAN with spin–orbit coupling", "program": "dft", "known_error": "In our tests on 11 semiconductors with no atom heavier than tellurium, r²SCAN's split-off energies were typically 5% under the measured ones (in Carrier and Wei, arXiv:cond-mat/0403409), while its gaps are usually too narrow, and its spin splittings have had only one test against measurement (Sakano et al., arXiv:1205.3005)."}, "notes": ["The bands, and so the gap, were made self-consistent with spin–orbit coupling, with no atom moved.", "Coordinates of k are in the reciprocal axes of the conventional cell.", "The remaining notes are on the crystal's structure and ground state.", "In a crystal of molecules, the gap in r²SCAN+rVV10 was typically 35 to 45% narrower than by G₀W₀ in our tests."], "values": {"r²SCAN_gap_without_the_coupling_eV": 4.84, "r²SCAN_gap_with_the_coupling_eV": 4.84, "valence_top_at": "Γ", "conduction_bottom_at": "near k = (0.42, 0, 0.25)", "valence_spin_splitting_meV": 0, "valence_spin_splitting_coefficient_α_eV_Å": "under 0.05", "conduction_spin_splitting_meV": 0}, "structure": {"cell": {"a": 5.026, "b": 9.253, "c": 11.549, "beta": 93.79}, "sites": [["C", "2a", 0.0099, -0.0054, 0.1934], ["C", "2a", 0.0429, 0.9592, 0.6903], ["C", "2a", 0.0724, 0.5, 0.0191], ["C", "2a", 0.1065, 0.3681, 0.5146], ["C", "2a", 0.1245, 0.8952, 0.5764], ["C", "2a", 0.1463, 0.9865, 0.0772], ["C", "2a", 0.2223, 0.0177, 0.2912], ["C", "2a", 0.2888, 0.992, 0.7677], ["H", "2a", 0.0711, 0.5569, 0.3298], ["H", "2a", 0.0778, 0.3815, 0.2651], ["H", "2a", 0.0897, 0.391, 0.7929], ["H", "2a", 0.214, 0.7037, 0.6696], ["H", "2a", 0.2271, 0.6892, 0.5264], ["H", "2a", 0.2427, 0.8811, 0.0713], ["H", "2a", 0.2577, 0.9707, 0.5358], ["H", "2a", 0.2518, 0.1816, 0.0355], ["H", "2a", 0.3296, 0.598, 0.8519], ["H", "2a", 0.3962, 0.4061, 0.0865], ["H", "2a", 0.3249, 0.1916, 0.6979], ["H", "2a", 0.4747, 0.7682, 0.6044], ["H", "2a", 0.4232, 0.6403, 0.1949], ["H", "2a", 0.471, 0.4338, 0.6261], ["O", "2a", 0.0959, 0.6077, 0.0801], ["O", "2a", 0.0842, 0.2647, 0.5819], ["O", "2a", 0.1652, 0.613, 0.8031], ["O", "2a", 0.2356, 0.3898, 0.0238], ["O", "2a", 0.2224, 0.1239, 0.3543], ["O", "2a", 0.2971, 0.4583, 0.5177], ["O", "2a", 0.3394, 0.0954, 0.0683], ["O", "2a", 0.4006, 0.9146, 0.3007], ["O", "2a", 0.3776, 0.8955, 0.8357], ["N", "2a", 0.2722, 0.7569, 0.5958], ["N", "2a", 0.4065, 0.1183, 0.7559]], "relaxed_in": "r²SCAN+rVV10", "starting_structure": "a measured one from the Crystallography Open Database"}, "ground_state": {"method": "r²SCAN+rVV10", "program": "dft", "energy_above_hull_meV_per_atom": 132, "magnetic_order": "none"}, "notes_on_the_results": {"notes": ["Without the coupling, neither edge is a threefold level that lies clear of the other bands, so no split-off energy is given.", "Spins at the valence edge: the band's two branches lie within 1 meV of each other. Near Γ they have no splitting that is linear in k, or one with a coefficient under 0.05 eV Å.", "Spins at the conduction edge: the band's two branches lie within 1 meV of each other. The edge lies 0.166 Å⁻¹ from the zone-boundary point k = (0.5, 0, 0), where time reversal makes them meet, and 4.4 meV lower than the band there. That is more than the splitting, so the edge has been moved by something else, and no linear coefficient describes it.", "The remaining notes are on the crystal's structure and ground state.", "Its volume ends 8% smaller than in the measured structure from which it began. The calculation leaves out thermal and zero-point expansion."]}, "run_times": {"this_property": ["r²SCAN single point, 2 runs (66 atoms): 8 s (20 k-points) and 37 s (72 k-points) on 16 vCPUs.", "r²SCAN single point with band energies, 2 runs (66 atoms, 20 k-points): 14 s (bands at 25 k-points) and 24 s (bands at 55 k-points) on 16 vCPUs (AMD EPYC).", "r²SCAN+SOC single point with band energies (66 atoms, 20 k-points, with a search for the band edges over many further k-points): 3.8 min on 16 vCPUs (Intel Xeon).", "Together these used 83 vCPU-minutes."]}}